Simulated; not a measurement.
{"formula": "CsSbTeO6", "space_group": "P312", "property": "band gap", "method": {"name": "HSE06, without phonons or spin–orbit coupling, but for the values that name the coupling", "program": "dft", "known_error": "In our tests on crystals other than halides to which it gave 4 to 6 eV, HSE06 missed 14 measured band gaps by 0.4 eV on average, nearly always too narrow, and 28 edges of absorption by as much, either way."}, "notes": ["HSE06's band edges were sought on its k-mesh, at points where the ground state's bands lie at or near their edges, and where its own levels pointed to a narrower gap. So a place that symmetry doesn't fix is usually taken from those bands, and is only rough.", "The change that spin–orbit coupling makes to the gap is from HSE06 made self-consistent with it.", "Coordinates of k are in the reciprocal axes of the conventional cell."], "caution": "The crystal's structure or ground state is in some doubt; see the notes after the results.", "structure": {"cell": {"a": 5.261, "c": 6.838}, "sites": [["Cs", "1a", 0, 0, 0], ["Sb", "1d", "1/3", "2/3", 0.5], ["Te", "1f", "2/3", "1/3", 0.5], ["O", "6l", 0.3903, 0.0083, 0.6617]], "relaxed_in": "r²SCAN", "starting_structure": "a calculated one from the Alexandria database"}, "values": {"band_gap_eV": 4.5, "gap_type": "indirect", "valence_top_at": "near k = (0.34, 0.31, 0.34)", "conduction_bottom_at": "Γ", "least_direct_gap_eV": 4.72, "least_direct_gap_at": "Γ", "band_gap_with_spin_orbit_eV": 4.5, "least_direct_gap_with_spin_orbit_eV": 4.71}, "ground_state": {"method": "r²SCAN", "program": "dft", "energy_above_hull_meV_per_atom": 34, "band_gap_eV": 3.46, "band_gap_with_spin_orbit_eV": 3.47, "magnetic_order": "none"}, "notes_on_the_results": {"notes": ["The remaining notes are on the crystal's structure and ground state.", "The crystal lies 34 meV per atom above another structure of this formula, one from the Materials Project in space group Imma."]}, "run_times": {"this_property": ["HSE06 single point with band energies, 2 runs (9 atoms): 11 s (24 k-points, bands at 1 k-point) and 14 s (48 k-points, bands at 3 k-points) on 16 vCPUs (AMD EPYC).", "HSE06+SOC single point with band energies (9 atoms, 24 k-points, bands at 1 k-point): 37 s on 16 vCPUs (AMD EPYC).", "Together these used 17 vCPU-minutes."]}}